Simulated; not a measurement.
{"material": "amorphous Si₅₁P₂₆Y₂₃ oxide", "nominal_atomic_percent": {"O": 66.83, "P": 8.62, "Si": 16.92, "Y": 7.63}, "how_its_cells_were_made": "The learned potential PET-MAD-S 1.6 cooled 6 melts of about 99 atoms (starting temperature 4100 to 4400 K) at 90 to 97 K/ps, with its pressure corrected to DFT's, to 45% of their starting temperature, and then to 300 K in a few ps. VASP, in r²SCAN+rVV10 without spin, then relaxed each glass's atoms and volume at 0 K. Springs kept the hot anions from pairing. So fast a quench leaves more disorder than a real glass has, and the composition may really crystallise or unmix.", "cell": "Number 4 of 6. One cell's values scatter about the glass's.", "atoms_in_the_cell": {"O": 66, "P": 8, "Si": 17, "Y": 8}, "structure": {"method": "A learned potential's quench, last relaxed in r²SCAN+rVV10 by our DFT code.", "cubic_cell_side_angstrom": 11.018, "positions_angstrom": {"O": [[3.88, 0.85, 7.07], [9.91, 0.16, 2.69], [7.67, 3.07, 7.3], [10.53, 7.17, 8.02], [6.16, 1.76, 5.55], [6.03, 9.93, 10.54], [0.67, 9.56, 7.76], [5.22, 3.77, 7.11], [3.61, 2.14, 3.05], [7.87, 10.1, 1.62], [8.95, 5.07, 7.99], [8.21, 0.21, 6.19], [6.35, 5.87, 3.22], [2.61, 1.72, 0.72], [3.39, 6.98, 1.98], [6.83, 8.21, 6.36], [10.69, 5.3, 0.86], [10.43, 0.28, 9.37], [2.13, 7.3, 8.06], [6.83, 4.48, 9.27], [0.81, 7.07, 10.5], [8.22, 1.73, 1.2], [6.01, 10.17, 4.96], [8.32, 6.98, 1.54], [1.38, 8.51, 1.57], [6.36, 5.27, 0.76], [3.87, 4.55, 2.31], [5.83, 9.89, 8.09], [3.89, 5.36, 8.8], [8.05, 10.12, 9.2], [4.65, 3.29, 10.81], [6.03, 7.87, 1.28], [1.54, 0.49, 2.82], [2.03, 4.95, 11.02], [10.41, 2.16, 7.01], [3.8, 7.43, 10.2], [2.93, 4.91, 6.53], [10.06, 8.76, 0.49], [6.63, 1.09, 9.17], [1.38, 2.93, 5.69], [5.09, 7.9, 4.56], [0.29, 5.03, 6.76], [5.25, 1.1, 0.92], [1.8, 0.76, 8.55], [4.65, 7.59, 7.6], [2.28, 8.05, 3.79], [3.95, 1.0, 9.63], [3.0, 2.9, 8.32], [7.01, 4.23, 5.12], [8.76, 2.98, 9.49], [0.87, 7.78, 5.89], [10.14, 3.22, 4.7], [10.7, 7.05, 3.56], [0.12, 4.98, 9.41], [6.98, 7.59, 8.97], [7.5, 0.71, 3.57], [0.11, 0.9, 5.01], [8.45, 4.3, 2.79], [1.05, 3.06, 2.5], [0.14, 9.51, 4.0], [4.38, 3.99, 4.6], [3.57, 9.53, 2.19], [5.96, 3.24, 2.84], [1.6, 5.31, 4.4], [1.31, 9.67, 10.25], [7.54, 8.46, 4.01]], "P": [[2.73, 8.31, 2.27], [4.43, 3.43, 3.19], [6.35, 8.63, 4.94], [8.03, 3.95, 8.58], [6.58, 10.6, 9.27], [3.22, 1.31, 8.28], [0.67, 5.53, 10.79], [10.93, 2.33, 5.62]], "Si": [[0.21, 0.09, 3.62], [10.5, 5.55, 8.04], [1.52, 4.57, 5.81], [0.71, 8.0, 4.34], [7.07, 0.46, 5.14], [3.6, 7.03, 8.7], [0.57, 8.55, 0.12], [4.09, 1.8, 0.04], [7.06, 4.39, 3.52], [6.78, 6.5, 1.72], [8.38, 0.55, 2.2], [0.82, 8.0, 7.48], [3.8, 4.17, 7.7], [6.41, 3.19, 6.21], [0.76, 10.61, 9.02], [2.1, 1.93, 2.24], [6.1, 8.26, 7.84]], "Y": [[5.61, 10.09, 1.64], [9.27, 8.56, 2.66], [3.81, 6.1, 4.08], [4.16, 5.5, 0.19], [6.88, 3.07, 0.19], [8.88, 1.02, 8.15], [7.87, 8.43, 10.72], [10.65, 4.63, 2.99]]}}, "density": {"method": "The volume that VASP's r²SCAN+rVV10 gave after the learned potential's quench.", "known_error": "It was 4% from the measured density (root mean square) in 45 oxide glasses and dense films.", "g_per_cm3": 3.09}, "thermal_conductivity": {"method": "Calculated by the harmonic theory of Allen and Feldman, in r²SCAN+rVV10 without spin, by our plane-wave PAW DFT code. That relaxed the cell's atoms again at its volume, to 0.003 eV/Å, and found its force constants by perturbation theory, at 500 eV and Γ. They were interpolated to 4×4×4 wavevectors, with the long-ranged forces of the Born charges. A mode's diffusivity sums its couplings to the others by the heat flux, and we gave that sum's delta function a Gaussian's standard deviation of 1.4 meV, which is four spacings of the lower half of the modes. The modes have Bose–Einstein statistics, and the structure is frozen at every temperature. Anharmonicity, the long free paths of sound waves, any electrons' heat and a film's interfaces are left out.", "known_error": "It usually reads low, and it failed its check on films. For about 55 bulk oxide glasses at room temperature, it gave a median 0.8 of the measured value, and 0.65 to 1.1 for eight in ten. About a quarter of those were measured as diffusivities, which we multiplied by our own heat capacities. For 19 oxide and nitride films the median was 0.8 too, but that range was 0.5 to 1.6, and it predicted the changes between one laboratory's films no better than assuming none. In–Zn and In–Ga–Zn oxides read 0.45 to 0.75, and no oxide of Hf or Zr could be checked. Other temperatures are nearly unchecked, and the cold values can be much lower still, as Si₃N₄'s was at 100 K.", "at_300_k_w_per_m_k": 0.723, "along_x_y_and_z_at_300_k_w_per_m_k": [0.724, 0.746, 0.7], "by_temperature_w_per_m_k": {"100 K": 0.391, "150 K": 0.522, "200 K": 0.61, "250 K": 0.674, "300 K": 0.723, "400 K": 0.793, "500 K": 0.838, "600 K": 0.868}}, "dielectric_response": {"method": "Perturbation theory in r²SCAN+rVV10 by our DFT code, on a shifted 2×2×2 mesh, with the ions' part from the harmonic modes at Γ. One soft mode can dominate that part in a cell.", "known_error": "These weren't themselves checked against measurements. In 356 oxide cells both constants were a median 2% above those of a method in VASP, whose static constant erred by about 25% against measured oxides. That one was 1.6 to 1.8 times too high for five of nine films with much La or Zr, and only 0.4 to 0.6 of the four highest measured constants, those of Nb₂O₅, SrTa₂O₆, LaLuO₃ and a bismuth borate.", "electronic_dielectric_constant": 2.59, "static_dielectric_constant": 6.76, "mean_born_charges_e": {"O": -1.73, "P": 3.52, "Si": 3.34, "Y": 3.66}}, "run_times": ["r²SCAN+rVV10 relaxation, perturbation theory with a field and Allen–Feldman sums in our DFT code (99 atoms): 491 s on 16 vCPUs (AMD EPYC)."]}